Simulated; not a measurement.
{"material": "amorphous SiO₂/largely crystalline HfO₂ with an oxide layer of 75% Ti and 25% C", "family": "dipole layers between amorphous silica and largely crystalline hafnia", "design": {"dopant": "Ti", "codopant": "C", "share": 25}, "added_cations_1e14_per_cm2": {"C": 1.81, "Ti": 5.44}, "method": "Learned potentials made this structure. NEP89 quenched the two films, and PET-MAD relaxed them, and then, with every mass set to 25 u, melted the middle of the stack at 5000 K, held it at 3200 K for 4.5 ps, cooled it to 1400 K in 9 ps and then to 100 K, and relaxed it. r²SCAN at 500 eV (PAW, Γ point, dipole correction) then relaxed it for up to 12 steps, towards 0.12 eV/Å. Atoms tagged 0 stayed where the potentials put them, and those tagged 2 moved as one body. The undoped stacks' and crystalline oxides' values were calculated beforehand in the DFT code, with the same PAW files. A threshold shift is the vacuum step of a blank, which is the same stack with a layer of HfO₂, less this stack's. In trials with C alone, no chain of bonds joined the silica to the hafnia in 12 of 16 cells. The shift of such a cell is that of two separate faces with the oxide between them, and not of a bonded gate stack. About half of the carbon was free CO₂.", "check_against_measurements": "This method missed its check: for six elements, differences between mean shifts were 0.32 V off, where 0.25 was allowed and predicting no change gives 0.44. That supports a large change's direction, and not its size. The other quantities are unchecked. No measured shift was compared for C. Measured with Ti alone, in other stacks: about +0.25 V for 1 nm of its oxide (Maeng et al., Applied Physics Letters 96, 082905, 2010).", "limits": "There is no silicon channel, gate metal or fixed charge, and the layer was put at the interface by hand. The potentials have no explicit long-range electrostatics. PET-MAD's energies favour large dipoles more than r²SCAN's do, so it probably exaggerates differences between layers. The slab's free faces can set its gap. The melt's height is fixed by an assumed volume for each oxide, which the added thickness mostly repeats.", "note": "This is one small glass. Its step scatters from glass to glass by 0.6 to 1.2 V, depending on the layer, so only the mean of many is a prediction. A state's shares are as the DFT code divides it among the atoms, and another division would give other shares.", "zero_of_the_shifts": "The blank only adds HfO₂ to HfO₂, which should shift nothing, yet its vacuum step lies 0.26 ± 0.05 V from that of the stack with no layer, for an unknown cause. So the zero of these shifts is unsure by about that much, and those from the blank were mostly more negative than the measured ones. This layer's mean shift is negative from the blank and positive from the stack with no layer, so the calculation doesn't show which way it moves a threshold.", "threshold_shift_of_all_cells_V": {"mean": -0.143, "standard_error": 0.059, "cells": 124, "mean_from_the_stack_with_no_layer": 0.131}, "r2SCAN": {"vacuum_step_hafnia_less_silica_eV": -1.924, "slab_gap_eV": 3.367, "highest_filled_state_shares": {"O": 0.94, "Si": 0.0, "Hf": 0.06, "Ti": 0.0, "C": 0.0}, "lowest_empty_state_shares": {"O": 0.18, "Si": 0.0, "Hf": 0.02, "Ti": 0.79, "C": 0.0}, "threshold_shift_V": 0.462, "largest_force_left_eV_per_angstrom": 0.055, "dopants": {"C": {"effective_coordination_number": 2.83, "oxygen_bond_angstrom": 1.275, "share_of_its_oxygens_on_Si": 0.17, "share_of_its_oxygens_on_Hf": 0.33}, "Ti": {"effective_coordination_number": 4.13, "oxygen_bond_angstrom": 1.849, "share_of_its_oxygens_on_Si": 0.29, "share_of_its_oxygens_on_Hf": 0.38}}, "Si_O_Si_bridges": 44, "oxygens_on_one_Si": 8, "O_O_bonds": 0}, "structure_from_the_learned_potentials": {"cell_angstrom": [10.5, 10.5, 29.0], "elements": "O Si O O O O O O O O O O O Si Si Si O O Si Si O O O O Si Si O Si Si O Si O Si O O O O Si O Si Si O O O Si O O O O O Si O O O O O O O Si O Si O Si O O Si Si Si Si O O O Hf O O Hf Hf O O O O O O O O O O O O Hf O O O Hf O Hf O O O O O O Hf O Hf O O Hf Hf Hf O O Hf O O O Hf Hf O O O O Hf O Hf Hf O Hf O Hf O Hf O O Hf Hf O O O Hf O O O Hf O O O Ti O O O Ti O O O Ti C Ti O O Ti O O O C O O Ti", "tags": "011001110001000011001101111100011001001110000010100101100001111000110011111211222221112122211112112122211122112122221122112121221122211222111212111111111111111111111111", "positions_angstrom": [[9.02, 7.674, 5.928], [8.217, 7.347, 11.992], [3.163, 6.768, 10.732], [6.569, 7.898, 8.538], [5.704, 0.952, 7.58], [3.236, 7.328, 13.676], [7.186, 6.123, 12.308], [2.685, 1.858, 9.268], [7.184, 9.766, 5.99], [5.627, 4.313, 5.362], [6.888, 3.154, 7.246], [0.997, 2.806, 10.926], [9.786, 10.264, 5.888], [10.114, 6.482, 6.266], [3.222, 9.884, 6.208], [6.782, 3.162, 5.618], [9.655, 6.706, 12.43], [1.641, 5.8, 12.502], [4.653, 4.762, 6.628], [9.652, 3.538, 5.902], [5.668, 5.923, 10.212], [0.648, 6.67, 10.234], [3.261, 10.345, 7.76], [5.68, 2.485, 9.644], [5.91, 5.347, 11.704], [2.077, 6.242, 9.6], [1.786, 9.889, 10.011], [0.622, 6.903, 11.828], [9.175, 4.836, 8.524], [6.327, 1.685, 5.128], [5.993, 0.391, 6.056], [7.508, 10.096, 10.241], [1.224, 9.885, 11.544], [0.166, 2.249, 5.761], [3.303, 5.57, 6.203], [9.821, 3.925, 12.542], [5.41, 5.811, 7.593], [2.508, 6.942, 6.62], [1.644, 1.736, 15.146], [5.056, 2.713, 11.112], [7.774, 8.8, 9.293], [2.224, 7.022, 8.212], [3.272, 8.268, 6.128], [9.987, 6.098, 7.858], [8.67, 9.215, 6.418], [1.891, 0.118, 5.587], [8.342, 7.716, 10.412], [4.352, 3.371, 7.464], [6.782, 10.264, 15.352], [10.084, 5.055, 5.456], [0.534, 0.724, 6.29], [9.693, 4.38, 9.958], [1.067, 7.062, 5.908], [10.193, 10.366, 11.682], [6.113, 3.737, 11.803], [8.748, 9.251, 8.04], [8.274, 3.358, 5.046], [9.363, 3.619, 7.486], [5.638, 2.512, 8.053], [3.62, 3.464, 11.026], [3.611, 0.912, 12.991], [4.556, 5.591, 12.562], [9.946, 3.266, 11.088], [4.597, 10.316, 5.488], [0.81, 0.624, 7.92], [6.348, 6.304, 8.793], [2.319, 3.202, 10.1], [3.172, 6.396, 12.339], [2.168, 0.381, 8.81], [7.698, 5.417, 8.788], [9.448, 8.398, 15.262], [2.133, 4.628, 9.325], [7.259, 7.86, 18.302], [7.884, 8.612, 12.932], [0.121, 6.881, 16.418], [1.976, 0.748, 23.521], [0.131, 7.64, 18.493], [3.479, 5.862, 19.507], [3.725, 7.146, 23.952], [3.725, 9.954, 23.893], [7.224, 9.955, 23.901], [7.227, 1.897, 23.951], [3.725, 4.704, 23.898], [0.383, 4.308, 15.268], [8.742, 3.94, 18.0], [0.071, 8.709, 20.255], [8.965, 4.751, 21.945], [2.954, 3.522, 15.522], [8.974, 7.472, 22.137], [8.974, 0.75, 23.523], [5.474, 9.999, 21.94], [8.162, 3.467, 14.652], [5.858, 6.498, 18.848], [5.194, 10.173, 19.874], [1.976, 8.133, 18.27], [1.976, 5.998, 23.525], [9.043, 6.262, 14.946], [8.775, 6.628, 19.148], [8.964, 9.999, 21.939], [5.666, 2.643, 15.25], [7.223, 4.706, 23.906], [5.474, 4.75, 21.944], [5.476, 0.749, 23.525], [8.844, 1.331, 19.332], [3.888, 2.049, 18.438], [4.006, 8.551, 20.238], [3.725, 1.894, 23.951], [0.226, 3.335, 22.425], [4.838, 9.943, 15.877], [2.003, 4.482, 19.836], [1.973, 4.746, 21.943], [7.191, 3.873, 20.139], [3.727, 8.584, 22.422], [1.976, 2.22, 22.134], [5.475, 7.471, 22.14], [1.973, 9.995, 21.938], [5.332, 4.803, 19.73], [9.08, 4.744, 19.698], [0.223, 9.954, 23.891], [0.226, 7.146, 23.951], [7.235, 9.104, 20.164], [5.878, 1.422, 18.974], [0.226, 8.583, 22.421], [7.967, 1.604, 16.516], [7.225, 3.34, 22.428], [7.591, 2.345, 18.252], [7.227, 7.148, 23.954], [3.726, 3.335, 22.425], [0.756, 5.6, 18.61], [3.831, 7.615, 18.462], [0.227, 1.895, 23.95], [8.974, 6.001, 23.528], [5.478, 2.222, 22.139], [9.082, 8.99, 18.125], [9.045, 9.995, 19.871], [5.476, 6.0, 23.529], [8.975, 2.223, 22.137], [0.224, 4.705, 23.896], [0.201, 3.673, 20.339], [1.56, 4.841, 16.723], [3.799, 3.44, 20.26], [1.975, 7.469, 22.136], [3.275, 5.786, 16.502], [7.225, 8.589, 22.425], [3.515, 0.678, 19.72], [1.224, 8.376, 12.135], [4.003, 0.908, 16.872], [7.417, 8.646, 14.812], [5.232, 3.774, 17.885], [7.265, 7.692, 16.412], [3.911, 8.22, 16.384], [9.47, 4.534, 14.197], [5.662, 8.105, 14.507], [2.238, 3.422, 18.103], [5.496, 5.451, 15.23], [4.342, 6.965, 15.067], [9.713, 7.197, 15.522], [4.809, 4.047, 15.987], [4.144, 10.45, 14.132], [3.224, 2.382, 13.671], [8.475, 0.466, 11.625], [7.839, 1.035, 13.234], [4.788, 1.333, 11.93], [2.29, 0.306, 12.323], [2.529, 2.459, 14.798], [5.495, 9.112, 18.127], [8.898, 2.061, 10.874], [7.322, 1.85, 14.851]]}, "structure_after_r2SCAN": {"cell_angstrom": [10.5, 10.5, 29.0], "elements": "O Si O O O O O O O O O O O Si Si Si O O Si Si O O O O Si Si O Si Si O Si O Si O O O O Si O Si Si O O O Si O O O O O Si O O O O O O O Si O Si O Si O O Si Si Si Si O O O Hf O O Hf Hf O O O O O O O O O O O O Hf O O O Hf O Hf O O O O O O Hf O Hf O O Hf Hf Hf O O Hf O O O Hf Hf O O O O Hf O Hf Hf O Hf O Hf O Hf O O Hf Hf O O O Hf O O O Hf O O O Ti O O O Ti O O O Ti C Ti O O Ti O O O C O O Ti", "tags": "011001110001000011001101111100011001001110000010100101100001111000110011111211222221112122211112112122211122112122221122112121221122211222111212111111111111111111111111", "positions_angstrom": [[9.02, 7.674, 5.928], [8.259, 7.362, 11.968], [3.186, 6.796, 10.716], [6.569, 7.898, 8.538], [5.704, 0.952, 7.58], [3.405, 7.564, 13.541], [7.187, 6.183, 12.308], [2.73, 1.856, 9.233], [7.184, 9.766, 5.99], [5.627, 4.313, 5.362], [6.888, 3.154, 7.246], [1.03, 2.776, 10.849], [9.786, 10.264, 5.888], [10.114, 6.482, 6.266], [3.222, 9.884, 6.208], [6.782, 3.162, 5.618], [9.676, 6.634, 12.411], [1.709, 5.923, 12.587], [4.653, 4.762, 6.628], [9.652, 3.538, 5.902], [5.67, 5.934, 10.216], [0.686, 6.66, 10.261], [3.261, 10.345, 7.76], [5.711, 2.498, 9.646], [5.921, 5.374, 11.709], [2.101, 6.243, 9.596], [1.802, 9.922, 10.041], [0.654, 6.938, 11.839], [9.175, 4.836, 8.524], [6.327, 1.685, 5.128], [5.993, 0.391, 6.056], [7.521, 10.098, 10.234], [1.232, 9.95, 11.566], [0.166, 2.249, 5.761], [3.303, 5.57, 6.203], [9.943, 3.902, 12.506], [5.41, 5.811, 7.593], [2.508, 6.942, 6.62], [1.786, 1.905, 15.311], [5.075, 2.741, 11.105], [7.779, 8.8, 9.285], [2.224, 7.022, 8.212], [3.272, 8.268, 6.128], [9.987, 6.098, 7.858], [8.67, 9.215, 6.418], [1.891, 0.118, 5.587], [8.381, 7.717, 10.391], [4.352, 3.371, 7.464], [6.977, 10.493, 15.272], [10.084, 5.055, 5.456], [0.534, 0.724, 6.29], [9.734, 4.432, 9.954], [1.067, 7.062, 5.908], [10.22, 10.49, 11.685], [6.13, 3.766, 11.81], [8.748, 9.251, 8.04], [8.274, 3.358, 5.046], [9.363, 3.619, 7.486], [5.638, 2.512, 8.053], [3.643, 3.489, 10.996], [3.627, 0.978, 13.014], [4.566, 5.608, 12.573], [10.001, 3.28, 11.034], [4.597, 10.316, 5.488], [0.81, 0.624, 7.92], [6.348, 6.304, 8.793], [2.361, 3.202, 10.053], [3.237, 6.494, 12.328], [2.168, 0.381, 8.81], [7.698, 5.417, 8.788], [9.642, 8.622, 15.19], [2.162, 4.637, 9.3], [7.486, 8.189, 18.242], [8.026, 8.67, 12.874], [0.345, 7.109, 16.32], [2.221, 1.116, 23.429], [0.348, 7.963, 18.383], [3.714, 6.187, 19.402], [3.97, 7.514, 23.86], [3.97, 10.321, 23.801], [7.469, 10.323, 23.809], [7.472, 2.265, 23.859], [3.971, 5.072, 23.806], [0.512, 4.51, 15.149], [8.985, 4.264, 17.9], [0.309, 9.027, 20.154], [9.211, 5.119, 21.853], [3.096, 3.72, 15.442], [9.22, 7.84, 22.045], [9.22, 1.118, 23.431], [5.719, 10.367, 21.847], [8.286, 3.752, 14.567], [6.084, 6.829, 18.787], [5.452, 10.552, 19.79], [2.202, 8.421, 18.207], [2.221, 6.366, 23.433], [9.2, 6.485, 14.924], [8.999, 6.959, 19.069], [9.21, 10.367, 21.847], [5.795, 2.912, 15.051], [7.469, 5.074, 23.814], [5.72, 5.118, 21.852], [5.722, 1.117, 23.432], [9.088, 1.657, 19.214], [4.091, 2.38, 18.344], [4.249, 8.925, 20.175], [3.971, 2.262, 23.859], [0.472, 3.703, 22.333], [5.071, 10.18, 15.876], [2.233, 4.813, 19.734], [2.218, 5.114, 21.85], [7.434, 4.211, 20.031], [3.973, 8.952, 22.33], [2.222, 2.588, 22.041], [5.721, 7.839, 22.047], [2.218, 10.363, 21.846], [5.568, 5.114, 19.614], [9.34, 5.076, 19.59], [0.469, 10.322, 23.798], [0.472, 7.514, 23.859], [7.482, 9.458, 20.079], [6.104, 1.807, 18.938], [0.471, 8.951, 22.329], [8.045, 1.908, 16.433], [7.471, 3.708, 22.336], [7.822, 2.68, 18.173], [7.472, 7.516, 23.861], [3.972, 3.703, 22.333], [0.943, 5.915, 18.549], [4.064, 7.96, 18.449], [0.473, 2.263, 23.858], [9.22, 6.368, 23.436], [5.723, 2.59, 22.047], [9.305, 9.317, 18.032], [9.298, 10.328, 19.774], [5.722, 6.367, 23.437], [9.221, 2.591, 22.045], [0.47, 5.072, 23.804], [0.444, 3.999, 20.258], [1.678, 5.09, 16.597], [4.036, 3.779, 20.167], [2.221, 7.837, 22.043], [3.344, 6.03, 16.26], [7.47, 8.957, 22.333], [3.749, 1.011, 19.629], [1.146, 8.44, 12.142], [4.3, 1.225, 16.808], [7.586, 8.856, 14.74], [5.413, 4.101, 17.754], [7.456, 7.952, 16.365], [4.142, 8.446, 16.369], [9.621, 4.77, 14.058], [5.834, 8.336, 14.463], [2.434, 3.73, 18.03], [5.644, 5.732, 15.166], [4.467, 7.219, 14.992], [9.899, 7.419, 15.448], [4.954, 4.294, 15.851], [4.215, 10.583, 14.179], [3.218, 2.459, 13.653], [8.498, 0.552, 11.552], [7.882, 1.212, 13.136], [4.788, 1.369, 11.925], [2.313, 0.316, 12.383], [2.63, 2.606, 14.831], [5.736, 9.47, 18.052], [8.916, 2.115, 10.754], [7.454, 2.125, 14.735]]}, "run_times": ["melt and quench of 2 cells with the learned potential PET-MAD, 64 runs (168 atoms): 2,254 to 6,858 s each on 4 vCPUs (AMD EPYC, Intel Xeon).", "r²SCAN relaxation, 124 runs (168 atoms): 97 to 1,110 s each on 16 vCPUs (AMD EPYC, Intel Xeon).", "HSE06 single point, 4 runs (168 atoms): 434 to 783 s each on 16 vCPUs (AMD EPYC, Intel Xeon)."]}